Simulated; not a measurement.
{"formula": "NH4Fe(HAsO4)2", "space_group": "P-1", "property": "magnetocrystalline anisotropy and orbital moments", "method": {"name": "r²SCAN with spin–orbit coupling, in the projected form, by second variation, without the spins' canting", "program": "dft", "known_error": "On insulators with first-row d³ or high-spin d⁵ ions in our tests, it missed the measured anisotropy by up to 0.35 meV per magnetic atom. On eight of those in the DFT code, second variation missed by up to 0.13 meV, which was half of that crystal's measured value, and gave the wrong sign for one with a tiny anisotropy. r²SCAN has no unique form for spins that can tilt. On 60 random magnets with small cells, in the DFT code but with older PAW data and coarser k-meshes, the spin–orbit part in its multicollinear form, which we trust less, differed from the projected form's by a median of 21%, and had the other sign for 6."}, "notes": ["The anisotropy is for 0 K, and includes the dipolar energy. We haven't tested the orbital moments against measurements.", "The remaining notes are on the crystal's structure and ground state.", "In our tests on oxides, the gap in r²SCAN with a U missed measured ones by 0.5 eV on average, and was about as often too wide as too narrow.", "r²SCAN+U can choose the wrong magnetic order, or give one to a crystal that really has none."], "values": {"anisotropy_constant_MJ_per_m3": 0.032, "anisotropy_energy_meV_per_magnetic_atom": 0.036, "easy_axis": "[−0.83 −0.59 1]", "hard_axis": "[0.67 1 0.96]", "direction_is_clear_of_the_known_error": false, "orbital_moments_μB": {"spins along [−0.83 −0.59 1]": {"Fe1": 0.014, "Fe2": 0.013}, "spins along [1 −0.81 0.20]": {"Fe1": 0.013, "Fe2": 0.014}}}, "structure": {"cell": {"a": 7.253, "b": 9.082, "c": 9.759, "alpha": 64.52, "beta": 71.25, "gamma": 70.15}, "sites": [["N", "1a", 0, 0, 0], ["N", "2i", 0.1035, 0.1561, 0.5368], ["H", "2i", 0.0491, 0.7939, 0.4368], ["H", "2i", 0.1345, 0.933, 0.0305], ["H", "2i", 0.0393, 0.1221, -0.0203], ["H", "2i", 0.1498, 0.1902, 0.4189], ["H", "2i", 0.0919, 0.7437, 0.7349], ["H", "2i", 0.1337, 0.0273, 0.591], ["H", "2i", 0.1784, 0.2006, 0.5779], ["H", "2i", 0.2239, 0.5492, 0.3041], ["H", "2i", 0.3999, 0.968, 0.7709], ["Fe", "1h", 0.5, 0.5, 0.5], ["Fe", "2i", 0.2994, 0.2733, 0.0579], ["As", "2i", 0.0445, 0.4347, 0.7853], ["As", "2i", 0.406, 0.6521, 0.7754], ["As", "2i", 0.4199, 0.8738, 0.2348], ["O", "2i", 0.0721, 0.3717, 0.21], ["O", "2i", 0.0886, 0.2771, 0.955], ["O", "2i", 0.1006, 0.6351, 0.2714], ["O", "2i", 0.2052, 0.7994, 0.6974], ["O", "2i", 0.2417, 0.054, 0.2113], ["O", "2i", 0.2585, 0.4477, 0.6554], ["O", "2i", 0.3106, 0.5075, 0.9332], ["O", "2i", 0.3334, 0.7278, 0.3988], ["O", "2i", 0.3742, 0.0922, 0.7391], ["O", "2i", 0.4259, 0.4174, 0.3619], ["O", "2i", 0.4709, 0.8216, 0.0788], ["O", "2i", 0.4952, 0.2325, 0.1849]], "relaxed_in": "r²SCAN+U (U = 2.5 eV on Fe)", "starting_structure": "a measured one from the Crystallography Open Database"}, "ground_state": {"method": "r²SCAN+U", "program": "dft", "energy_above_hull_meV_per_atom": 94, "magnetic_order": "antiferromagnetic"}, "notes_on_the_results": {"notes": ["In the calculated order, spins are parallel out to 4.83 Å, and opposed in all of the Fe2–Fe2 pairs at 4.91 Å and in all at 5.22 Å. An element's sites are numbered as they come in the structure. The real crystal's pattern can be another.", "Spin–orbit coupling is added to the collinear state by second variation. In r²SCAN the spin moments within atomic spheres are Fe1 ±3.94, Fe2 ±3.94, O1 ±0.05, O2 ±0.07, O5 ±0.08, O6 ±0.08, O7 ±0.09, O8 ±0.09, O10 ±0.07, O11 ±0.10, O12 ±0.06 μB. This calculation leaves out the U, so its moments and gap differ from the ground state's. Without spin–orbit coupling, and on a rough k-mesh, the gap is about 2.1 eV.", "The easiest direction comes out as [−0.83 −0.59 1]. Spins along [1 −0.81 0.20] cost 0.0357 meV per magnetic atom more, and along [0.67 1 0.96], the hardest, 0.0659. The barrier between the first two is K = 0.0322 MJ/m³. K is less than semilocal functionals usually miss by in an insulator, so which direction is easier isn't settled.", "In meV per magnetic atom, the energy along [1 −0.81 0.20] less that along [−0.83 −0.59 1] is made of +0.0103 from spin–orbit coupling in second variation and +0.0254 from the dipolar fields between the atoms (without a sample's shape). Half the change in each element's spin–orbit energy is N +0.0001, H +0.0000, Fe +0.0053, As +0.0092, O −0.0037. That splits what two elements cause together equally between them, and would add up to the first part if second order were exact.", "Orbital moments are means over a site's atoms, projected on orthogonalised (Löwdin) atomic orbitals, in second variation, and positive where parallel to the atom's spin.", "The dipolar part is summed over the spin density of the run without spin–orbit coupling. It leaves out each atom's field on itself, taking an atom to be all the points that lie nearest to it. With touching spheres as the atoms, it would be +0.0239 meV per magnetic atom, in place of +0.0254.", "In its projected form, r²SCAN sees the spin density only along the direction that is being tested, so a tilt of the spins away from that direction has no exchange field. Symmetry lets the spins cant when they lie along some of these directions. The projected form leaves out the energy of that canting, which can exceed the whole anisotropy, and reverse its sign. Second variation in the multicollinear form, which includes canting but can also give an ion a false anisotropy, above all one of spin ½, would make the whole energy along [1 −0.81 0.20] less that along [−0.83 −0.59 1] +0.0378 meV per magnetic atom, in place of +0.0357, and [0.36 1 −0.97] the easiest direction.", "The finest k-mesh has 96 points, with a smearing of 0.05 eV. The directions are compared by their free energies at that smearing. The PAW data and the cutoff, of 594 eV, are the defaults of the DFT code."]}, "run_times": {"this_property": ["r²SCAN single point (108 atoms, 12 k-points, spin-polarised): 5.0 min on 16 vCPUs (Intel Xeon).", "NumPy and SciPy, dipolar sum over the spin density: 3.8 min on 16 vCPUs (Intel Xeon).", "r²SCAN single point with force-theorem magnetic anisotropy, continued from the converged state, 3 runs (108 atoms, 12 k-points, spin-polarised): from 2.6 min to 15 min (96-point k-mesh for the non-self-consistent bands) on 16 vCPUs (Intel Xeon), summing to 32 min.", "Together these used 11 vCPU-hours."]}}